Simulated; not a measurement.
{"formula": "AgIn3P2Se2", "space_group": "P-4m2", "property": "point defect", "of": {"defect": "C on P's site"}, "method": {"name": "HSE06 supercell at one k-point, with the atoms held where r²SCAN+rVV10 left them after a search in PBEsol, and corrected for its size", "program": "VASP 6.6.1, with our DFT code for the band gap and the permittivities, and pydefect 0.10.1 for the correction"}, "notes": ["Charges from +1 to −1 were calculated, in a supercell of 64 atoms whose images lie 11.8 Å apart. There, at one mean-value k-point, away from Γ, VASP relaxed eight defect structures with PBEsol, and then, with r²SCAN+rVV10, the best at each charge that the defect held. A relaxation stops, often at its first step in the second functional, once it is predicted to gain under 4 meV more in the first or 8 meV in the second, and that gain is counted. One that runs out of steps may have up to 50 meV left. The size correction (after Kumagai and Oba) uses a static permittivity of 10.3 to 11.2 by axis, from our DFT code's perturbation theory with r²SCAN. That functional gives this crystal a direct gap of only 0.47 eV, so the permittivity is a rough one, from a coarse k-mesh that avoids the points of high symmetry.", "Only the nearest neighbours are listed, so longer bonds may be left out.", "A shallow level's depth isn't the hybrid's own, since the model takes its mass and permittivity from the study in r²SCAN.", "The remaining notes are on the crystal's structure and ground state.", "r²SCAN+rVV10 puts Cu's and Ag's filled d levels too high, so such a compound's gap is typically 0.6 to 1.1 eV too narrow, and can close."], "caution": "Some of these results are doubtful; see the notes after them.", "values": {"host_band_gap_eV": 0.94, "stable_charges": [0, -1], "transition_levels": [{"charges": "0/-1", "above_valence_band_eV": 0.07, "below_conduction_band_eV": 0.88, "kind": "shallow acceptor"}]}, "structure": {"cell": {"a": 4.175, "c": 12.172}, "sites": [["Ag", "1a", 0, 0, 0], ["In", "1d", 0, 0, 0.5], ["In", "2f", 0.5, 0.5, 0.2597], ["P", "2g", 0, 0.5, 0.3795], ["Se", "2g", 0, 0.5, 0.8686]], "relaxed_in": "r²SCAN+rVV10", "starting_structure": "a calculated one, made by putting other elements into a structure from the Materials Project or the Crystallography Open Database and relaxing it with the learned potential PET-OMat"}, "ground_state": {"method": "r²SCAN+rVV10", "program": "our DFT code", "energy_above_hull_meV_per_atom": 12, "magnetic_order": "none"}, "notes_on_the_results": {"notes": ["VASP then ran HSE06 on two of the defect's structures and on the perfect cell, with the atoms held. Those are the states that were stable in r²SCAN or might become so, and the hybrid hasn't tested any other charge. The valence-band top is the perfect cell's highest level, moved by r²SCAN's step from its k-point to the true top, and the gap of 0.9 eV is HSE06's by our DFT code.", "As the Fermi level rises through the gap, the defect's charge goes from 0 to −1. (0/−1) is shallow: no deeper state of its hole was found, and a hydrogen-like model with a calculated band mass of 0.57 free-electron masses binds it by roughly 0.065 eV. No positive state was found to be stable in the gap.", "Counting from the valence-band top, the study from r²SCAN+rVV10's energies, in the same gap, has (0/−1) shallow, about 0.065 eV from the valence-band top by a hydrogen-like model.", "At a charge of −1, it has 4 In at 2.22 Å, where P had 4 In at 2.55 Å.", "In HSE06 some of the charge is in a band at a charge of 0, so that state is left out.", "These further numbers aren't settled. A state at a charge of 0 isn't counted, since some of the charge is in a band. If it is counted, then by HSE06's own states, at 0 and −1, (0/−1) lies 0.08 eV above the valence-band top. The energy of so spread a hole depends on the cell. At its one k-point, the perfect crystal's highest filled level lies 0.09 eV below the valence-band top, and the hole gains up to 0.08 eV by exchange with itself."], "on_the_method": {"known_error": "Only two deep acceptors' levels were checked, which were 0.06 and 0.13 eV deeper than measured."}}, "run_times": {"this_property": ["Our DFT code, r²SCAN single point, 2 runs (8 atoms): 8 s (50 k-points) and 14 s (243 k-points) on 4 vCPUs (AMD EPYC).", "Our DFT code, r²SCAN single point with band energies, 2 runs (8 atoms, 128 k-points): 12 s (bands at 3 k-points) and 20 s (bands at 78 k-points) on 4 vCPUs (AMD EPYC).", "Our DFT code, HSE06 single point, 2 runs (8 atoms, 147 k-points): 49 to 68 s each on 16 vCPUs (AMD EPYC).", "Our DFT code, r²SCAN single point with band energies (8 atoms, 147 k-points, bands at 4 k-points): 12 s on 4 vCPUs (AMD EPYC).", "Our DFT code, r²SCAN DFPT permittivity and Born charges with their ground state (8 atoms, 36 k-points): 3.8 min on 4 vCPUs (AMD EPYC).", "Our DFT code, r²SCAN DFPT Γ-point phonons with their ground state (8 atoms, 36 k-points): 12 min on 4 vCPUs (AMD EPYC).", "pydefect, finite-size charge corrections, 8 runs: 2 to 3 s each on 4 vCPUs (AMD EPYC), summing to 21 s.", "Its runs, timed or not, include those on the perfect crystal, and the semilocal search for the defect's structures."]}}